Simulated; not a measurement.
{"formula": "CdBeTe2", "space_group": "Pmc2_1", "property": "electronic permittivity and Born charges", "method": {"name": "HSE06 perturbation theory, with the ions held, on the structure from r²SCAN+rVV10", "program": "dft", "known_error": "In our tests of HSE06 on 19 crystals without moments, the electronic permittivity was typically 2% from the measured one, and at worst 35% too low."}, "notes": ["The indices and the reflectance, at normal incidence, hold well below the gap and above the vibrations, and the polarisability is by Clausius and Mossotti's relation. A single permittivity is a mean over directions, and the single index and the reflectance follow from the mean electronic permittivity. The principal indices are listed lowest first, and the birefringence is their spread.", "Tensors have x along a and y in the plane of a and b, and a Born tensor is that of the atom at its site's listed position, with a row for each direction of the field. An element's sites are numbered in the structure's order.", "The structure's stability wasn't tested in HSE06.", "The values leave out spin–orbit coupling.", "The remaining notes are on the crystal's structure and ground state.", "The gap in r²SCAN+rVV10 is typically 20 to 30% too narrow, by our tests.", "With spin–orbit coupling a gap in r²SCAN+rVV10 is usually too narrow, so it needn't be nearer the real one than the gap without."], "structure": {"cell": {"a": 4.213, "b": 7.512, "c": 7.067}, "sites": [["Cd", "2a", 0, 0.1721, 0], ["Be", "2b", 0.5, 0.343, 0.4931], ["Te", "2a", 0, 0.1895, 0.3964], ["Te", "2b", 0.5, 0.3661, 0.8405]], "relaxed_in": "r²SCAN+rVV10", "starting_structure": "a calculated one from the Alexandria database"}, "values": {"electronic_permittivity": 6.99, "refractive_index": 2.64, "principal_refractive_indices": [2.6, 2.663, 2.669], "birefringence": 0.068, "reflectance_below_the_gap": 0.204, "electronic_polarisability_Å3_per_formula_unit": 17.8, "electronic_permittivity_tensor": [[6.76, 0, 0], [0, 7.09, 0], [0, 0, 7.12]], "born_charges_e": [{"site": "Cd", "mean": 2.09, "tensor": [[1.88, 0, 0], [0, 2.22, -0.13], [0, 0, 2.18]]}, {"site": "Be", "mean": 1.58, "tensor": [[1.72, 0, 0], [0, 1.37, -0.1], [0, 0.03, 1.65]]}, {"site": "Te1", "mean": -1.8, "tensor": [[-1.94, 0, 0], [0, -1.72, -0.12], [0, -0.02, -1.74]]}, {"site": "Te2", "mean": -1.87, "tensor": [[-1.65, 0, 0], [0, -1.86, -0.1], [0, -0.12, -2.09]]}]}, "ground_state": {"method": "r²SCAN+rVV10", "program": "dft", "energy_above_hull_meV_per_atom": 40, "magnetic_order": "none"}, "notes_on_the_results": {"notes": ["The remaining notes are on the crystal's structure and ground state.", "Another structure of this formula, one built by analogy in space group I-42d, lies 22 meV per atom below the crystal."]}, "run_times": {"this_property": ["HSE06 single point (8 atoms, 24 k-points): 13 s on 16 vCPUs (AMD EPYC).", "HSE06 DFPT permittivity and Born charges with their ground state (8 atoms, 24 k-points, further k-points of its own for the field's response): 11 min on 16 vCPUs (Intel Xeon).", "Together these used 3.1 vCPU-hours."]}}